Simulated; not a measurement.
{"formula": "Ca3B2N4", "space_group": "Pnnm", "property": "spin–orbit splittings at the band edges", "method": {"name": "r²SCAN with spin–orbit coupling", "program": "dft", "known_error": "In our tests on 11 semiconductors with no atom heavier than tellurium, r²SCAN's split-off energies were typically 5% under the measured ones (in Carrier and Wei, arXiv:cond-mat/0403409), while its gaps are usually too narrow, and its spin splittings have had only one test against measurement (Sakano et al., arXiv:1205.3005)."}, "notes": ["The bands, and so the gap, were made self-consistent with spin–orbit coupling, with no atom moved.", "The crystal has an inversion, which with time reversal keeps every level twofold, so no band's spins are split.", "The remaining notes are on the crystal's structure and ground state.", "The gap in r²SCAN is typically 20 to 30% too narrow, by our tests."], "values": {"r²SCAN_gap_without_the_coupling_eV": 2.91, "r²SCAN_gap_with_the_coupling_eV": 2.91, "valence_top_at": "Γ", "conduction_bottom_at": "Γ", "valence_spin_splitting_meV": 0, "valence_spin_splitting_coefficient_α_eV_Å": 0, "conduction_spin_splitting_meV": 0, "conduction_spin_splitting_coefficient_α_eV_Å": 0}, "structure": {"cell": {"a": 7.354, "b": 10.429, "c": 10.191}, "sites": [["Ca", "2a", 0, 0, 0], ["Ca", "2b", 0, 0, 0.5], ["Ca", "2c", 0, 0.5, 0], ["Ca", "4g", 0.2471, 0.2416, 0], ["Ca", "8h", 0.0096, 0.7394, 0.2536], ["B", "4g", 0.259, 0.7399, 0], ["B", "8h", 0.238, 0.0043, 0.2553], ["N", "4g", 0.0773, 0.7457, 0], ["N", "4g", 0.4392, 0.728, 0], ["N", "8h", 0.2067, 0.1031, 0.1762], ["N", "8h", 0.2337, 0.4082, 0.1602]], "relaxed_in": "r²SCAN", "starting_structure": "a calculated one from the Alexandria database"}, "ground_state": {"method": "r²SCAN", "program": "dft", "energy_above_hull_meV_per_atom": 0, "magnetic_order": "none"}, "notes_on_the_results": {"notes": ["Without the coupling, the valence edge at Γ has three levels within 94 meV. With it, the second pair of levels there lies 75 meV lower than the first, and the third 95 meV lower. The closest fit to one threefold level has a split-off energy of 12 meV. That doesn't count as a value, since unrelated levels can fit so small an energy by chance.", "Without the coupling, the conduction edge isn't a threefold level that lies clear of the other bands, so it gets no split-off energy."]}, "run_times": {"this_property": ["r²SCAN+SOC single point with band energies (54 atoms, 3×3×3 k-mesh, with a search for the band edges over many further k-points): 72 s on 16 vCPUs (AMD EPYC)."]}}